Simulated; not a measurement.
{"formula": "CaTiN2", "space_group": "R-3m", "property": "Bader charges", "method": {"name": "r²SCAN, with Bader's analysis of the density", "program": "our DFT code", "known_error": "In our tests on over 100 crystals, our DFT code's and VASP's mean charges of an element differed by 0.01 e in the median, and by about 0.3 e at most, in perchlorates, where our DFT code's match a calculation with all the electrons."}, "notes": ["A Bader charge is not an oxidation state: in a salt it's usually smaller, and in an alloy it also counts how the atoms share the space.", "Our own script averages the atoms' charges, and gives any maximum of the density on a bond between two like atoms of a non-metal or metalloid to those atoms."], "caution": "The crystal's structure or ground state is in some doubt; see the notes after the results.", "values": {"mean_charges_e": {"Ca": 1.4, "Ti": 2.07, "N": -1.73}, "mean_basin_volumes_Å3": {"Ca": 11.0, "Ti": 7.7, "N": 13.7}}, "structure": {"cell": {"a": 3.124, "c": 16.346}, "sites": [["Ca", "3a", 0, 0, 0], ["Ti", "3b", 0, 0, 0.5], ["N", "6c", 0, 0, 0.235]], "relaxed_in": "r²SCAN", "starting_structure": "a calculated one from the Alexandria database"}, "ground_state": {"method": "r²SCAN", "program": "our DFT code", "energy_above_hull_meV_per_atom": 35, "magnetic_order": "none"}, "notes_on_the_results": {"notes": ["The remaining notes are on the crystal's structure and ground state.", "The crystal lies 35 meV per atom above another structure of this formula, a measured one (COD 4002732) in space group Pmmn.", "In r²SCAN, a gap as narrow as this crystal's is often half the real one, or less."]}, "run_times": {"this_property": ["Our DFT code, r²SCAN single point with Bader charges (4 atoms, 864 k-points): 7 s on 4 vCPUs (Intel Xeon)."]}}